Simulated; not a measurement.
{"material": "amorphous La₀.₈Zn₀.₂O₁.₄ on GaN", "family": "amorphous insulators on GaN and silicon carbide", "design": {"channel": "GaN", "host": "La", "guest": "Zn", "share": 0.2, "nitrogen": 0}, "what": "one cell of amorphous La₀.₈Zn₀.₂O₁.₄", "formula": "La32Zn8O56", "method": "Quenched from the melt with the learned potential PET-MAD, which also gave the vibrations, and relaxed with its cell in r²SCAN (our DFT code). The gap with vibrations is from one snapshot, so its difference from the gap at rest is noisy. A gap is at Γ. It passes over one filled level for every 20 anions, and up to as many empty ones that are spread over fewer than ten atoms. The optical permittivity is from r²SCAN in VASP.", "check_against_measurements": {"summary": "Barriers for holes were compared with 18 photoemission values from three groups, mostly of simple oxides on GaN. A change of insulator within one group's values was 0.63 eV off, against 1.03 eV for predicting no change, but among the metal oxides alone it was hardly better than predicting no change. Barriers for electrons failed the same check (1.6 eV off, no better than no change), and oxynitrides, the interface's own dipole and the other properties are unchecked.", "properties": {"barrier for holes": {"bar": "missed, with an error in a change of 0.63 eV, where 0.5 was allowed and predicting no change gives 1.03", "least_change_taken_as_resolved": "0.65 eV"}}, "failed": {"barrier for electrons": "an error in a change of 1.63 eV, against a bar of 0.50 and 1.60 for predicting no change"}}, "known_limit": "Against 12 measured cases on GaN and SiC, ten of this method's conduction edges were within about 0.8 eV, as often high as low. MgO's was about 3 eV too low, and that of an oxide of Al and Ti 1.5 eV too high. So a change in the barrier for electrons between insulators was no better than predicting none.", "caveats": ["By our own rule, a cell is partly crystallised if its cations' strongest Bragg peak is over half a perfect crystal's. Glassy ones have 0.15 to 0.4 of it, and some lie between.", "The hybrid's gaps of these glasses can miss those of real films by about 2 eV either way. Silica's is 9.9 eV against a measured 8.9 (Afanas'ev and Stesmans, 2000), and MgO's barriers on GaN are 2.3 eV for holes and 0.1 for electrons, against a measured 1.2 and 2.8 (Supardan and colleagues, 2019)."], "quench_ps": 13.8, "partly_crystallised": false, "density_g_cm3": 6.063, "optical_permittivity_zz": 4.15, "gap_ev": {"r2scan": 3.568, "hse06": 4.583, "dielectric_dependent_pbe0": 5.24, "dielectric_dependent_pbe0_with_vibrations": 4.864}, "cations": {"La": {"anions_around": 6.406, "median_bond_angstrom": 2.461}, "Zn": {"anions_around": 3.875, "median_bond_angstrom": 1.955}}, "largest_force_left_ev_angstrom": 0.025, "structure_from_learned_potential": {"lattice_angstrom": [[11.7, 0.0, 0.0], [0.0, 11.7, 0.0], [0.0, 0.0, 11.7]], "sites_fractional": [["La", 0.5337, 0.1859, 0.2656], ["O", 0.3005, 0.2665, 0.3271], ["La", 0.0969, 0.0886, 0.677], ["O", 0.814, 0.8417, 0.3427], ["O", 0.3368, 0.8047, 0.2564], ["O", 0.0404, 0.2472, 0.7965], ["La", 0.104, 0.21, 0.3611], ["La", 0.6041, 0.8965, 0.3349], ["La", 0.661, 0.0968, 0.9967], ["La", 0.429, 0.6233, 0.2669], ["La", 0.9572, 0.9249, 0.2213], ["La", 0.6424, 0.4178, 0.5048], ["La", 0.5629, 0.8004, 0.0201], ["O", 0.6086, 0.7151, 0.2415], ["O", 0.5752, 0.9588, 0.1436], ["O", 0.403, 0.9633, 0.5963], ["Zn", 0.8739, 0.6967, 0.9992], ["O", 0.4223, 0.0215, 0.3472], ["La", 0.8534, 0.3392, 0.8112], ["O", 0.3082, 0.215, 0.7096], ["O", 0.7895, 0.1415, 0.848], ["O", 0.4272, 0.3939, 0.9621], ["O", 0.2068, 0.7195, 0.8629], ["O", 0.6688, 0.4329, 0.876], ["Zn", 0.136, 0.635, 0.5128], ["O", 0.5944, 0.5465, 0.6563], ["La", 0.6112, 0.4707, 0.0639], ["Zn", 0.7833, 0.3484, 0.2444], ["O", 0.5402, 0.1688, 0.8328], ["La", 0.1151, 0.8806, 0.9341], ["O", 0.1201, 0.5001, 0.6083], ["O", 0.0146, 0.6126, 0.3904], ["O", 0.5174, 0.2702, 0.4532], ["O", 0.6541, 0.9237, 0.881], ["O", 0.8532, 0.0431, 0.0881], ["La", 0.7365, 0.6124, 0.7938], ["O", 0.2316, 0.965, 0.7851], ["O", 0.9088, 0.32, 0.9979], ["O", 0.6927, 0.0809, 0.3477], ["Zn", 0.3288, 0.8326, 0.8144], ["La", 0.3544, 0.0987, 0.8787], ["O", 0.2765, 0.6821, 0.4467], ["Zn", 0.667, 0.1557, 0.7284], ["O", 0.7582, 0.7742, 0.6574], ["La", 0.9431, 0.4574, 0.5069], ["O", 0.9395, 0.1042, 0.3198], ["O", 0.6925, 0.0331, 0.6244], ["La", 0.3196, 0.5746, 0.9482], ["O", 0.4772, 0.6205, 0.0625], ["O", 0.1456, 0.473, 0.9103], ["La", 0.8179, 0.1426, 0.4989], ["O", 0.8029, 0.3325, 0.4013], ["O", 0.2448, 0.5577, 0.1514], ["O", 0.9358, 0.9984, 0.6027], ["O", 0.7101, 0.669, 0.9899], ["O", 0.9402, 0.785, 0.8727], ["O", 0.8789, 0.5087, 0.685], ["La", 0.299, 0.3143, 0.1181], ["O", 0.765, 0.5801, 0.4556], ["O", 0.3727, 0.9058, 0.9719], ["O", 0.4347, 0.1559, 0.0941], ["O", 0.354, 0.49, 0.7474], ["La", 0.1433, 0.7032, 0.2487], ["O", 0.4839, 0.4026, 0.2185], ["La", 0.7979, 0.652, 0.2712], ["La", 0.9356, 0.8187, 0.5121], ["La", 0.4078, 0.6227, 0.6073], ["O", 0.0962, 0.3037, 0.1655], ["La", 0.3349, 0.9783, 0.1516], ["Zn", 0.7992, 0.1209, 0.225], ["O", 0.8041, 0.4841, 0.165], ["La", 0.3818, 0.1439, 0.5293], ["O", 0.0836, 0.8596, 0.3752], ["La", 0.8366, 0.9455, 0.785], ["La", 0.0433, 0.6233, 0.779], ["Zn", 0.6752, 0.6835, 0.5421], ["O", 0.7155, 0.291, 0.6447], ["La", 0.0145, 0.1633, 0.9964], ["O", 0.958, 0.7073, 0.1429], ["O", 0.4579, 0.7433, 0.7762], ["O", 0.136, 0.9028, 0.1324], ["O", 0.1978, 0.0788, 0.4885], ["O", 0.698, 0.2424, 0.1532], ["O", 0.5414, 0.7706, 0.5063], ["La", 0.281, 0.8871, 0.4462], ["O", 0.0737, 0.7468, 0.6219], ["O", 0.2167, 0.1398, 0.0109], ["O", 0.0097, 0.2582, 0.527], ["La", 0.5075, 0.3677, 0.7853], ["La", 0.1873, 0.3704, 0.7399], ["La", 0.0055, 0.4666, 0.071], ["O", 0.4605, 0.5131, 0.4452], ["Zn", 0.4045, 0.3811, 0.3732], ["O", 0.0079, 0.0185, 0.8507], ["O", 0.9085, 0.5498, 0.9128], ["La", 0.5644, 0.8901, 0.6771]]}, "structure_after_r2scan": {"lattice_angstrom": [[11.661, -0.143, -0.042], [-0.143, 12.03, 0.177], [-0.042, 0.177, 11.453]], "sites_fractional": [["La", 0.5322, 0.1876, 0.2676], ["O", 0.3094, 0.2562, 0.3277], ["La", 0.0956, 0.0916, 0.6748], ["O", 0.8174, 0.8409, 0.344], ["O", 0.3245, 0.7962, 0.2524], ["O", 0.0255, 0.2491, 0.7852], ["La", 0.1109, 0.2009, 0.3555], ["La", 0.6088, 0.8968, 0.3375], ["La", 0.6588, 0.0921, 0.9969], ["La", 0.428, 0.6241, 0.2726], ["La", 0.9632, 0.9318, 0.2184], ["La", 0.6414, 0.4188, 0.502], ["La", 0.5641, 0.799, 0.0226], ["O", 0.6099, 0.7214, 0.2421], ["O", 0.5681, 0.9568, 0.1427], ["O", 0.398, 0.9503, 0.6057], ["Zn", 0.8833, 0.6995, 0.999], ["O", 0.4253, 0.0125, 0.3516], ["La", 0.8474, 0.3346, 0.8145], ["O", 0.2935, 0.2026, 0.6964], ["O", 0.7818, 0.1395, 0.8439], ["O", 0.4424, 0.4068, 0.9688], ["O", 0.2038, 0.7222, 0.8712], ["O", 0.6757, 0.4394, 0.8802], ["Zn", 0.135, 0.6213, 0.5187], ["O", 0.5979, 0.5509, 0.655], ["La", 0.6138, 0.4783, 0.0689], ["Zn", 0.784, 0.3453, 0.2405], ["O", 0.5317, 0.1735, 0.8292], ["La", 0.1061, 0.8776, 0.9355], ["O", 0.1167, 0.4939, 0.6251], ["O", 0.0211, 0.5882, 0.3874], ["O", 0.5188, 0.2654, 0.4582], ["O", 0.6487, 0.9239, 0.8791], ["O", 0.8442, 0.0398, 0.0851], ["La", 0.7465, 0.6144, 0.7943], ["O", 0.2233, 0.9643, 0.7897], ["O", 0.9126, 0.3149, 0.0049], ["O", 0.6909, 0.0802, 0.3456], ["Zn", 0.3256, 0.8373, 0.8183], ["La", 0.3501, 0.1014, 0.8783], ["O", 0.2746, 0.6726, 0.4478], ["Zn", 0.6576, 0.1544, 0.7225], ["O", 0.7563, 0.7748, 0.6506], ["La", 0.9445, 0.4456, 0.5129], ["O", 0.9372, 0.1035, 0.3181], ["O", 0.6814, 0.0341, 0.6214], ["La", 0.3265, 0.5811, 0.9439], ["O", 0.4785, 0.6231, 0.0673], ["O", 0.1488, 0.4787, 0.9173], ["La", 0.8172, 0.143, 0.4948], ["O", 0.796, 0.3302, 0.4034], ["O", 0.2502, 0.5524, 0.1587], ["O", 0.9307, 0.996, 0.6011], ["O", 0.7172, 0.6735, 0.9975], ["O", 0.9358, 0.7847, 0.859], ["O", 0.8764, 0.5075, 0.6888], ["La", 0.3045, 0.3226, 0.1107], ["O", 0.7627, 0.5818, 0.4489], ["O", 0.3722, 0.9069, 0.9742], ["O", 0.4166, 0.1537, 0.0953], ["O", 0.3584, 0.4871, 0.7515], ["La", 0.1426, 0.6853, 0.256], ["O", 0.4985, 0.4008, 0.2273], ["La", 0.7984, 0.6586, 0.2649], ["La", 0.933, 0.8205, 0.5186], ["La", 0.4082, 0.6186, 0.6088], ["O", 0.1059, 0.2935, 0.1621], ["La", 0.3411, 0.9729, 0.1586], ["Zn", 0.8005, 0.1221, 0.2196], ["O", 0.8128, 0.4864, 0.1743], ["La", 0.3833, 0.1308, 0.5312], ["O", 0.0854, 0.8493, 0.3635], ["La", 0.8328, 0.9502, 0.7872], ["La", 0.0507, 0.618, 0.7809], ["Zn", 0.6713, 0.6776, 0.5389], ["O", 0.7059, 0.2978, 0.6525], ["La", 0.0289, 0.1658, 0.9964], ["O", 0.9721, 0.7356, 0.1383], ["O", 0.4491, 0.7398, 0.7858], ["O", 0.1306, 0.9927, 0.1054], ["O", 0.1965, 0.0634, 0.4862], ["O", 0.6977, 0.2405, 0.1499], ["O", 0.5366, 0.7653, 0.5033], ["La", 0.2744, 0.8764, 0.4539], ["O", 0.0815, 0.7424, 0.6128], ["O", 0.224, 0.2272, 0.9438], ["O", 0.0094, 0.2524, 0.5164], ["La", 0.5163, 0.3726, 0.7886], ["La", 0.1923, 0.3575, 0.7639], ["La", 0.0088, 0.458, 0.0758], ["O", 0.4551, 0.5055, 0.45], ["Zn", 0.407, 0.3737, 0.3775], ["O", 0.0065, 0.0203, 0.8552], ["O", 0.916, 0.5562, 0.9238], ["La", 0.5641, 0.8804, 0.678]]}, "run_times": ["r²SCAN and HSE06 on the channel's crystal in our DFT code (4 atoms): 11 s on 16 vCPUs (Intel Xeon).", "melt, quench and vibrations of the glass with PET-MAD, 6 runs (96 atoms): 1,725 to 1,817 s each on 4 vCPUs (AMD EPYC).", "r²SCAN relaxation of the glass in our DFT code, 6 runs (96 atoms): 185 to 885 s each on 16 vCPUs (AMD EPYC).", "levels of the glass in our DFT code, once with HSE06 and twice with dielectric-dependent PBE0, 6 runs (96 atoms): 302 to 584 s each on 16 vCPUs (AMD EPYC, Intel Xeon).", "melt and quench of the insulator on the channel with PET-MAD, 10 runs (273 atoms): 921 to 1,652 s each on 16 vCPUs (AMD EPYC, Intel Xeon).", "r²SCAN relaxation of the stack in our DFT code, 10 runs (363 atoms): 417 to 1,070 s each on 16 vCPUs (AMD EPYC, Intel Xeon)."]}